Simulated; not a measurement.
{"step": "MoI2* + H* → MoI* + HI*", "face": "Mo₅Si₃(110)", "about": "Part of a network of reactions for the thermal atomic layer deposition of Mo5Si3 on itself. The slab was cut from the crystal at rev-vdW-DF2's lattice (a = 9.661, c = 4.905 Å), and is 6.8 Å thick, with its lowest 39% of atoms held and Si outermost. In rev-vdW-DF2 it had the lowest surface energy of 18 endings of 3 low-index faces that aren't polar, each in its smallest cell, at chemical potentials midway between those of the film's equilibria with its two neighbouring solids. In rev-vdW-DF2's tests of this slab with Cl, CO and an adatom, a finer k-mesh than the energies' moved an energy of adsorption by up to 0.01 eV (0.7%), a wider cell (where the site was the same) by 0.010 eV (0.5%), and more held layers by 0.11 eV (5.8%), where the percentages are of those energies' mean size.", "method": "Plane-wave PAW DFT in our DFT code. rev-vdW-DF2 made the structures and vibrations, from starts that learned potentials proposed, and r²SCAN+rVV10, optB88-vdW and RPBE are single points on those structures. optB88-vdW is close kin to rev-vdW-DF2, so their agreement shows little, and RPBE has no dispersion, so it binds large fragments too weakly. A star marks what is adsorbed. Each fragment is alone in its cell on a clean face, where a film that grows is crowded and rough. Energies are electronic, with no zero-point energy unless they say so. The slab is Mo30Si24, with its lowest 21 atoms held, in a cell of 1.01 nm² by 22.5 Å, with a dipole correction. Its k-mesh is 2×2 shifted for structures and 3×3 for energies, which are extrapolated from a Gaussian smearing of 0.2 eV. Each energy had a search for lower electronic states. rev-vdW-DF2's also tested for a magnet, and the other methods have spin only where it found one. Wavenumbers are with the slab held still, so by the reduced mass the stretch of a bond to one of its atoms is too low, by up to about half where that atom is much the lighter. Reactants and products are each at their lowest found, and apart, from runs that aren't among those timed here. Atoms count as bonded within 1.22 times the sum of their covalent radii plus 0.1 Å, and hollows of different stacking aren't told apart.", "search": "The learned potential PET-MAD began 36 scans and 80 guesses with the bonds half made, and refined the lowest, which it also tried at 24 other places. Another learned potential climbed from 32 copies of the lowest tops. DFT tried 2 of the lowest paths, and a lower one may exist. Moves between sites and conformers are taken to be faster than the step. One calculator jumped between all these structures, which is the likely cause of any warning on its trajectory's energy.", "known_errors": ["Against 15 barriers of small molecules on Ru, Rh, Ir and NiAl, derived from measurements (three are those of functionals that match molecular beams, one of them RPBE), the mean absolute error was 0.41 eV (46% of the mean size) in rev-vdW-DF2, 0.50 (55%) in r²SCAN+rVV10, 0.35 (39%) in optB88-vdW and 0.16 (18%) in RPBE. On average rev-vdW-DF2 put the 7 from the gas 0.56 eV (77%) too low, the 5 splittings on the surface 0.29 eV (31%) too low and the 3 recombinations 0.28 eV (22%) too high. In rev-vdW-DF2, 29 differences between them of over 0.2 eV (0.87 on average) were 58% off, and 86% had the right sign. So rev-vdW-DF2 missed our pass mark (0.2 eV and 25%, with differences under 50% off and 85% right in sign). RPBE met it. Trends between faces are barely tested. No measured case had a halogen, a precursor or a large ligand, or was on Mo or a silicide.", "In all 26 whole reactions that were checked against tabulated enthalpies (of metal halides, carbonyls and RuO₄), all four methods put the way from the gaseous precursor to the film too far uphill, by a mean 1.6 to 1.9 eV a molecule (47% to 57% of the mean size). Their spread doesn't show this error, and how it's shared among the steps is unknown.", "A random 162 steps were searched again on PET-MAD alone, about three times as hard and from another seed. In rev-vdW-DF2 its top was over 0.1 eV lower (about 14% of a typical barrier) in 24, and that much higher in 11. Only 10 of the lower ones were converged saddles that lead to the products, and those were at most 0.5 eV lower.", "As a test of the program alone, VASP made r²SCAN+rVV10 single points on the same structures for 1099 steps of smaller fragments without spin. Its barriers differed from our DFT code's by a mean 0.004 eV (0.6% of their mean size), and by at most 0.03."], "outcome": "On the lowest proposed path DFT couldn't converge this step's saddle, so the barrier is only an estimate, which may be too high or too low. The top is no stationary point: DFT relaxed it with its reacting coordinates held where PET-MAD's path was highest, and with springs on any other bond within the adsorbate that was about to part. ", "reaction_energy_eV": {"rev-vdW-DF2": 2.59, "r²SCAN+rVV10": 2.72, "optB88-vdW": 2.6, "RPBE": 2.47, "range": "0.25 eV, 10% of their mean size (0.13 eV without RPBE)", "signs": "agree"}, "in_rev-vdW-DF2": {"apart": {"MoI2*": "Mo to 3 Mo and 3 Si; I to 2 Mo (×2)", "H*": "H to 2 Mo", "MoI*": "Mo to 3 Mo and 3 Si; I to 2 Mo", "HI*": "I to 2 Mo"}, "at_the_top": {"bonds_to_the_slab_Å": {"Mo1–Si(s)": [2.37, 2.42, 2.44], "Mo1–Mo(s)": [2.84, 2.94, 3.03], "I2–Mo(s)": [2.81, 2.93]}, "own_bonds_Å": {"Mo1–I2": 2.83, "I3–H4": 1.68}, "bader_charge_e": -0.27, "bader_charges_e": {"Mo1": 0.17, "I2": -0.34, "I3": -0.06, "H4": -0.05}, "work_function_eV": {"clean": 4.92, "with_it": 4.68}, "d_band_centre_of_the_bonded_atoms_when_clean_eV": -0.34, "largest_move_of_a_slab_atom_Å": 0.19, "wavenumbers_cm-1": "13i 16 28 61 77 112 162 193 214 221 331 1695", "structure_Å": "Mo1 0.00 0.00 0.70; I2 0.65 -2.59 1.63; I3 -4.09 0.98 2.99; H4 -4.80 0.09 1.75; Mo(s) 0.62 0.66 -2.00; Si(s) -1.17 -1.10 -1.04; Mo(s) -1.96 1.57 -1.01; Mo(s) 1.67 -1.84 -0.89; Si(s) 2.25 0.66 0.10; Si(s) 0.39 2.33 0.09; Mo(s) -0.19 -3.76 -0.93"}}, "notes": ["In RPBE the top lies below the reactants or the products, so the barrier is only the rise to the higher of those."], "run_times": ["a search for a fragment's poses with the learned potential PET-MAD (57 atoms): 457 s on 16 vCPUs (Intel Xeon).", "a search for a step's saddles with the learned potential PET-MAD (58 atoms): 1,700 s on 16 vCPUs (Intel Xeon).", "rev-vdW-DF2 search for a saddle and its ends in our DFT code, with the learned potential PET-MAD choosing the steps, 2 runs (58 atoms): 673 to 3,360 s each on 16 vCPUs (Intel Xeon).", "rev-vdW-DF2 relaxation of a slab in our DFT code (54 atoms): 20 s on 16 vCPUs (AMD EPYC).", "rev-vdW-DF2 single point on a slab in our DFT code, with a search for lower electronic states, 3 runs (54 to 58 atoms): 14 to 193 s each on 16 vCPUs (AMD EPYC, Intel Xeon).", "r²SCAN+rVV10 single point on a slab in our DFT code, with a search for lower electronic states, 2 runs (54 to 58 atoms): 105 to 173 s each on 16 vCPUs (Intel Xeon).", "optB88-vdW single point on a slab in our DFT code, with a search for lower electronic states, 2 runs (54 to 58 atoms): 19 to 104 s each on 16 vCPUs (AMD EPYC, Intel Xeon).", "RPBE single point on a slab in our DFT code, with a search for lower electronic states, 2 runs (54 to 58 atoms): 16 to 29 s each on 16 vCPUs (AMD EPYC).", "searches for saddles and their ends with a learned potential, and not DFT (58 atoms): 24 s on one shared H100.", "rev-vdW-DF2 force constants of an adsorbate by finite differences in our DFT code (58 atoms): 134 s on 16 vCPUs (AMD EPYC)."]}